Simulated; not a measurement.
{"material": "β-Al₀.₅Ga₁.₅O₃/β-Al₀.₇₅Ga₁.₂₅O₃ on β-Al₀.₇₅Ga₁.₂₅O₃(−201)", "family": "junctions of β-Ga₂O₃'s alloys", "design": {"substrate": "beta-Al0.75Ga1.25O3", "face": "-201", "first": "beta-Al0.5Ga1.5O3", "second": "beta-Al0.75Ga1.25O3"}, "junction": "β-Al₀.₅Ga₁.₅O₃/β-Al₀.₇₅Ga₁.₂₅O₃ on β-Al₀.₇₅Ga₁.₂₅O₃(−201)", "structure": "β-gallia", "substrate": "β-Al₀.₇₅Ga₁.₂₅O₃", "face": "(−201)", "method": {"program": "dft", "version": "0.2.0 for most permittivities and relaxations of superlattices", "settings": "PAW at 520 eV. Each layer is relaxed in r²SCAN as a strained bulk crystal. Its band edges are those of a dielectric-dependent hybrid, which is PBE0 with its share of exact exchange set once to the inverse of the layer's electronic permittivity in r²SCAN. r²SCAN adds the shifts from a finer k-mesh and from spin–orbit coupling. The potentials at the atoms of an r²SCAN superlattice line up the two layers, whose middles are held while the interfaces relax, and the barriers are the mean of its two interfaces'."}, "check_against_measurements": {"summary": "The barrier for electrons was compared with 10 measured junctions of β-(Al,Ga)₂O₃ on β-Ga₂O₃ (Bhuiyan et al., 2020, 2021 and 2023; Wakabayashi et al., 2018), each a valence offset from photoemission plus measured gaps, with up to 52% Al, which was rounded to eighths. Its mean error was 0.07 eV in a value and 0.12 eV in a change between two junctions, but nine of the ten come from one laboratory and are uncertain by 0.15 to 0.2 eV, and four are on (100), which isn't offered here since its calculated value depends by up to 0.2 eV on where the alloy's cell is cut. The barrier for holes, on which the type of alignment rests, failed its check, and the face's effect, alloys with In or more Al, other substrates and the gaps are unchecked.", "properties": {"barrier for electrons": {"bar": "met", "least_change_taken_as_resolved": "0.2 eV"}}, "failed": {"barrier for holes": "an error in a change of 0.133 eV, against a bar of 0.06 and 0.125 for predicting no change"}}, "warnings": "An alloy is one small ordered cell, the interfaces are undoped, and the atoms don't vibrate. Whether a layer could be grown, or would relax its strain, separate or take another structure, is untested.", "definitions": "The barrier for electrons is the second layer's conduction edge less the first's, and that for holes is the first's valence edge less the second's. Of the four methods, the last is the result, and the only one that the check against measurements speaks of. The substrate only sets the lattice in the plane. Strain is positive under tension, against a lattice that in an alloy is interpolated linearly between calculated ones.", "barriers_from_the_first_layer_into_the_second_eV": {"r²SCAN": {"electrons": 0.224, "holes": 0.024}, "HSE06": {"electrons": 0.214, "holes": 0.033}, "dielectric-dependent hybrid": {"electrons": 0.247, "holes": 0.089}, "that hybrid with spin–orbit coupling": {"electrons": 0.247, "holes": 0.089}}, "calculated_alignment": "between straddling and staggered, as one barrier is under 0.1 eV", "layers": [{"material": "β-Al₀.₅Ga₁.₅O₃", "is_an_ordered_model_of_an_alloy": true, "strains_along_the_cell_vectors_in_the_plane_percent": [-0.47, -0.53], "principal_strains_in_the_plane_percent": [-0.53, -0.47], "strain_along_the_growth_percent": 0.32, "mean_bonds_A": {"Al–O": 1.936, "Ga–O": 1.985, "Ga–O in tetrahedra": 1.841}, "electronic_permittivity_r2scan": 3.55, "share_of_exact_exchange": 0.282, "orbitals_of_the_edges_r2scan": {"valence": {"O 2p": 0.984, "Ga 4p": 0.006, "Ga 3d": 0.006}, "conduction": {"O 2s": 0.308, "O 2p": 0.046, "Al 3s": 0.074, "Ga 4s": 0.558, "Ga 4p": 0.014}}, "gap_eV": {"r²SCAN": 3.412, "HSE06": 4.547, "dielectric-dependent hybrid": 5.61, "that hybrid with spin–orbit coupling": 5.61}, "structure_before_relaxing_A": {"symbols": ["O", "O", "O", "O", "O", "O", "O", "O", "O", "O", "O", "O", "Al", "Ga", "Al", "Ga", "Ga", "Ga", "Ga", "Ga"], "cell": [[14.530355, 0.0, 0.0], [0.0, 2.991, 0.0], [3.408536, 0.0, 4.665916]], "positions": [[3.253404, 0.0, 1.012504], [10.518581, 1.4955, 1.012504], [12.882725, 0.0, 1.026501], [5.617547, 1.4955, 1.026501], [8.110318, 0.0, 1.236468], [15.375496, 1.4955, 1.236468], [9.828573, 0.0, 3.429448], [2.563396, 1.4955, 3.429448], [5.056167, 0.0, 3.639414], [12.321345, 1.4955, 3.639414], [14.685488, 0.0, 3.653412], [7.42031, 1.4955, 3.653412], [4.960772, 0.0, 0.027995], [12.22595, 1.4955, 0.027995], [12.97812, 0.0, 4.63792], [5.712942, 1.4955, 4.63792], [14.53491, 0.0, 1.796378], [7.269732, 1.4955, 1.796378], [3.403982, 0.0, 2.869538], [10.669159, 1.4955, 2.869538]]}, "structure_after_relaxing_A": {"symbols": ["O", "O", "O", "O", "O", "O", "O", "O", "O", "O", "O", "O", "Al", "Ga", "Al", "Ga", "Ga", "Ga", "Ga", "Ga"], "cell": [[14.530355, 0.0, 0.0], [0.0, 2.991, 0.0], [3.395343, 0.0, 4.666874]], "positions": [[3.318521, 0.0, 0.985241], [10.461355, 1.4955, 1.009817], [12.85349, 0.0, 1.054022], [5.62121, 1.4955, 0.967613], [8.137492, 0.0, 1.20132], [15.38562, 1.4955, 1.230994], [9.788206, 0.0, 3.465554], [2.540078, 1.4955, 3.43588], [5.072208, 0.0, 3.612851], [12.304488, 1.4955, 3.69926], [14.607178, 0.0, 3.681633], [7.464343, 1.4955, 3.657057], [4.98615, 0.0, -0.002398], [12.199418, 1.4955, 0.023009], [12.939549, 0.0, 4.669272], [5.72628, 1.4955, 4.643865], [14.509429, 0.0, 1.8244], [7.259099, 1.4955, 1.794038], [3.41627, 0.0, 2.842474], [10.666599, 1.4955, 2.872836]]}}, {"material": "β-Al₀.₇₅Ga₁.₂₅O₃", "is_an_ordered_model_of_an_alloy": true, "strains_along_the_cell_vectors_in_the_plane_percent": [0.0, 0.0], "principal_strains_in_the_plane_percent": [-0.0, 0.0], "strain_along_the_growth_percent": -0.1, "mean_bonds_A": {"Al–O": 1.936, "Ga–O": 1.988, "Ga–O in tetrahedra": 1.843}, "electronic_permittivity_r2scan": 3.45, "share_of_exact_exchange": 0.29, "orbitals_of_the_edges_r2scan": {"valence": {"O 2p": 0.985, "Ga 4p": 0.005}, "conduction": {"O 2s": 0.309, "O 2p": 0.052, "Al 3s": 0.131, "Ga 4s": 0.496, "Ga 4p": 0.011}}, "gap_eV": {"r²SCAN": 3.66, "HSE06": 4.795, "dielectric-dependent hybrid": 5.946, "that hybrid with spin–orbit coupling": 5.946}, "structure_before_relaxing_A": {"symbols": ["O", "O", "O", "O", "O", "O", "O", "O", "O", "O", "O", "O", "Al", "Al", "Al", "Ga", "Ga", "Ga", "Ga", "Ga"], "cell": [[14.530355, 0.0, 0.0], [0.0, 2.991, 0.0], [3.385299, 0.0, 4.632968]], "positions": [[3.248361, 0.0, 1.005354], [10.513539, 1.4955, 1.005354], [12.877612, 0.0, 1.019253], [5.612435, 1.4955, 1.019253], [8.104161, 0.0, 1.227737], [15.369338, 1.4955, 1.227737], [9.811494, 0.0, 3.405232], [2.546316, 1.4955, 3.405232], [5.038042, 0.0, 3.613715], [12.30322, 1.4955, 3.613715], [14.667293, 0.0, 3.627614], [7.402115, 1.4955, 3.627614], [4.960633, 0.0, 0.027798], [12.22581, 1.4955, 0.027798], [12.955022, 0.0, 4.60517], [5.689844, 1.4955, 4.60517], [14.525964, 0.0, 1.783693], [7.260786, 1.4955, 1.783693], [3.389691, 0.0, 2.849275], [10.654869, 1.4955, 2.849275]]}, "structure_after_relaxing_A": {"symbols": ["O", "O", "O", "O", "O", "O", "O", "O", "O", "O", "O", "O", "Al", "Al", "Al", "Ga", "Ga", "Ga", "Ga", "Ga"], "cell": [[14.530355, 0.0, 0.0], [0.0, 2.991, 0.0], [3.400521, 0.0, 4.628432]], "positions": [[3.30967, 0.0, 0.994753], [10.526318, 1.4955, 0.982603], [12.834397, -0.0, 0.978918], [5.634833, 1.4955, 0.960119], [8.169045, 0.0, 1.182758], [15.360986, 1.4955, 1.227506], [9.8053, -0.0, 3.434029], [2.484956, 1.4955, 3.448202], [5.045554, 0.0, 3.590169], [12.34493, 1.4955, 3.650314], [14.651813, -0.0, 3.663766], [7.463234, 1.4955, 3.630323], [4.983233, 0.0, 0.006579], [12.187072, 1.4955, 0.017286], [12.986384, 0.0, 4.624654], [5.713188, 1.4955, 4.613588], [14.468438, -0.0, 1.803399], [7.278857, 1.4955, 1.768512], [3.368653, -0.0, 2.856913], [10.691898, 1.4955, 2.849924]]}}], "superlattice": {"thicknesses_A": {"β-Al₀.₅Ga₁.₅O₃": 14.0, "β-Al₀.₇₅Ga₁.₂₅O₃": 13.9}, "atoms_held": [1, 4, 7, 10, 13, 16, 19, 22, 25, 28, 31, 34, 37, 40, 43, 46, 49, 52, 55, 58, 61, 64, 67, 70, 73, 76, 79, 82, 85, 88, 91, 94, 97, 100, 103, 106, 109, 112, 115, 118], "structure_before_relaxing_A": {"symbols": ["O", "O", "O", "O", "O", "O", "O", "O", "O", "O", "O", "O", "O", "O", "O", "O", "O", "O", "O", "O", "O", "O", "O", "O", "O", "O", "O", "O", "O", "O", "O", "O", "O", "O", "O", "O", "Al", "Al", "Al", "Ga", "Ga", "Ga", "Al", "Al", "Al", "Ga", "Ga", "Ga", "Ga", "Ga", "Ga", "Ga", "Ga", "Ga", "Ga", "Ga", "Ga", "Ga", "Ga", "Ga", "O", "O", "O", "O", "O", "O", "O", "O", "O", "O", "O", "O", "O", "O", "O", "O", "O", "O", "O", "O", "O", "O", "O", "O", "O", "O", "O", "O", "O", "O", "O", "O", "O", "O", "O", "O", "Al", "Al", "Al", "Al", "Al", "Al", "Al", "Al", "Al", "Ga", "Ga", "Ga", "Ga", "Ga", "Ga", "Ga", "Ga", "Ga", "Ga", "Ga", "Ga", "Ga", "Ga", "Ga"], "cell": [[14.530355, 0.0, 0.0], [0.0, 2.991, 0.0], [5.857237, 0.0, 27.885918]], "positions": [[3.318521, 0.0, 0.985241], [6.713864, 0.0, 5.652115], [10.109207, 0.0, 10.318989], [10.461355, 1.4955, 1.009817], [13.856698, 1.4955, 5.676691], [2.721686, 1.4955, 10.343565], [12.85349, 0.0, 1.054022], [1.718478, 0.0, 5.720896], [5.113821, 0.0, 10.38777], [5.62121, 1.4955, 0.967613], [9.016553, 1.4955, 5.634487], [12.411896, 1.4955, 10.301361], [8.137492, 0.0, 1.20132], [11.532835, 0.0, 5.868194], [14.928178, 0.0, 10.535068], [0.855265, 1.4955, 1.230994], [4.250608, 1.4955, 5.897868], [7.645951, 1.4955, 10.564742], [9.788206, 0.0, 3.465554], [13.183549, 0.0, 8.132428], [16.578892, 0.0, 12.799302], [2.540078, 1.4955, 3.43588], [5.935421, 1.4955, 8.102754], [9.330764, 1.4955, 12.769628], [5.072208, 0.0, 3.612851], [8.467551, 0.0, 8.279725], [11.862894, 0.0, 12.946599], [12.304488, 1.4955, 3.69926], [15.699831, 1.4955, 8.366134], [4.564819, 1.4955, 13.033008], [14.607178, 0.0, 3.681633], [3.472166, 0.0, 8.348507], [6.867509, 0.0, 13.015381], [7.464343, 1.4955, 3.657057], [10.859686, 1.4955, 8.323931], [14.255029, 1.4955, 12.990805], [10.843387, 0.0, 27.88352], [8.381493, 0.0, 4.664476], [11.776836, 0.0, 9.33135], [12.199418, 1.4955, 0.023009], [1.064406, 1.4955, 4.689883], [4.459749, 1.4955, 9.356757], [12.939549, 0.0, 4.669272], [16.334892, 0.0, 9.336146], [5.19988, 0.0, 14.00302], [5.72628, 1.4955, 4.643865], [9.121623, 1.4955, 9.310739], [12.516966, 1.4955, 13.977613], [14.509429, 0.0, 1.8244], [3.374417, 0.0, 6.491274], [6.76976, 0.0, 11.158148], [7.259099, 1.4955, 1.794038], [10.654442, 1.4955, 6.460912], [14.049785, 1.4955, 11.127786], [3.41627, 0.0, 2.842474], [6.811613, 0.0, 7.509348], [10.206956, 0.0, 12.176222], [10.666599, 1.4955, 2.872836], [14.061942, 1.4955, 7.53971], [2.92693, 1.4955, 12.206584], [13.495699, 0.0, 14.995375], [16.89622, 0.0, 19.623807], [5.766386, 0.0, 24.252239], [6.181992, 1.4955, 14.983225], [9.582513, 1.4955, 19.611657], [12.983034, 1.4955, 24.240089], [8.490071, 0.0, 14.97954], [11.890592, 0.0, 19.607972], [15.291113, 0.0, 24.236404], [15.820862, 1.4955, 14.960741], [4.691028, 1.4955, 19.589173], [8.091549, 1.4955, 24.217605], [3.824719, 0.0, 15.18338], [7.22524, 0.0, 19.811812], [10.625761, 0.0, 24.440244], [11.01666, 1.4955, 15.228128], [14.417181, 1.4955, 19.85656], [17.817702, 1.4955, 24.484992], [5.460974, 0.0, 17.434651], [8.861495, 0.0, 22.063083], [12.262016, 0.0, 26.691515], [12.670985, 1.4955, 17.448824], [16.071506, 1.4955, 22.077256], [19.472027, 1.4955, 26.705688], [15.231583, 0.0, 17.590791], [18.632104, 0.0, 22.219223], [7.50227, 0.0, 26.847655], [8.000604, 1.4955, 17.650936], [11.401125, 1.4955, 22.279368], [14.801646, 1.4955, 26.9078], [10.307487, 0.0, 17.664388], [13.708008, 0.0, 22.29282], [17.108529, 0.0, 26.921252], [17.649263, 1.4955, 17.630945], [6.519429, 1.4955, 22.259377], [9.91995, 1.4955, 26.887809], [15.169262, 0.0, 14.007201], [4.039428, 0.0, 18.635633], [7.439949, 0.0, 23.264065], [7.842746, 1.4955, 14.017908], [11.243267, 1.4955, 18.64634], [14.643788, 1.4955, 23.274772], [8.642058, 0.0, 18.625276], [12.042579, 0.0, 23.253708], [15.4431, 0.0, 27.88214], [15.899217, 1.4955, 18.61421], [19.299738, 1.4955, 23.242642], [8.169904, 1.4955, 27.871074], [10.124112, 0.0, 15.804021], [13.524633, 0.0, 20.432453], [16.925154, 0.0, 25.060885], [17.464886, 1.4955, 15.769134], [6.335052, 1.4955, 20.397566], [9.735573, 1.4955, 25.025998], [13.554682, 0.0, 16.857535], [16.955203, 0.0, 21.485967], [5.825369, 0.0, 26.114399], [6.347572, 1.4955, 16.850546], [9.748093, 1.4955, 21.478978], [13.148614, 1.4955, 26.10741]]}, "structure_after_relaxing_A": {"symbols": ["O", "O", "O", "O", "O", "O", "O", "O", "O", "O", "O", "O", "O", "O", "O", "O", "O", "O", "O", "O", "O", "O", "O", "O", "O", "O", "O", "O", "O", "O", "O", "O", "O", "O", "O", "O", "Al", "Al", "Al", "Ga", "Ga", "Ga", "Al", "Al", "Al", "Ga", "Ga", "Ga", "Ga", "Ga", "Ga", "Ga", "Ga", "Ga", "Ga", "Ga", "Ga", "Ga", "Ga", "Ga", "O", "O", "O", "O", "O", "O", "O", "O", "O", "O", "O", "O", "O", "O", "O", "O", "O", "O", "O", "O", "O", "O", "O", "O", "O", "O", "O", "O", "O", "O", "O", "O", "O", "O", "O", "O", "Al", "Al", "Al", "Al", "Al", "Al", "Al", "Al", "Al", "Ga", "Ga", "Ga", "Ga", "Ga", "Ga", "Ga", "Ga", "Ga", "Ga", "Ga", "Ga", "Ga", "Ga", "Ga"], "cell": [[14.530355, 0.0, 0.0], [0.0, 2.991, 0.0], [5.857237, 0.0, 27.885918]], "positions": [[3.321271, -0.0, 0.992958], [6.713864, 0.0, 5.652115], [10.103126, -0.0, 10.332082], [10.456141, 1.4955, 1.022014], [13.856698, 1.4955, 5.676691], [2.724487, 1.4955, 10.344161], [12.843512, -0.0, 1.066411], [1.718478, 0.0, 5.720896], [5.11743, 0.0, 10.391135], [5.623423, 1.4955, 0.973144], [9.016553, 1.4955, 5.634487], [12.414368, 1.4955, 10.299213], [8.134675, -0.0, 1.204992], [11.532835, 0.0, 5.868194], [14.930614, 0.0, 10.537883], [0.852467, 1.4955, 1.239004], [4.250608, 1.4955, 5.897868], [7.642033, 1.4955, 10.559493], [9.788212, -0.0, 3.469227], [13.183549, 0.0, 8.132428], [16.587119, 0.0, 12.800348], [2.541736, 1.4955, 3.439572], [5.935421, 1.4955, 8.102754], [9.273701, 1.4955, 12.794219], [5.075297, 0.0, 3.614311], [8.467551, 0.0, 8.279725], [11.830908, -0.0, 12.947095], [12.307357, 1.4955, 3.702631], [15.699831, 1.4955, 8.366134], [4.591967, 1.4955, 13.015831], [14.607813, -0.0, 3.684575], [3.472166, 0.0, 8.348507], [6.916388, 0.0, 13.023601], [7.465314, 1.4955, 3.660148], [10.859686, 1.4955, 8.323931], [14.244444, 1.4955, 12.991813], [10.845673, -0.0, 27.89219], [8.381493, 0.0, 4.664476], [11.776372, -0.0, 9.337678], [12.189924, 1.4955, 0.031653], [1.064406, 1.4955, 4.689883], [4.462188, 1.4955, 9.359352], [12.941667, -0.0, 4.673364], [16.334892, 0.0, 9.336146], [5.23793, 0.0, 13.981522], [5.727177, 1.4955, 4.647687], [9.121623, 1.4955, 9.310739], [12.498388, 1.4955, 13.973864], [14.503, -0.0, 1.828585], [3.374417, 0.0, 6.491274], [6.77409, 0.0, 11.164873], [7.259537, 1.4955, 1.800604], [10.654442, 1.4955, 6.460912], [14.050033, 1.4955, 11.126684], [3.417904, -0.0, 2.849783], [6.811613, 0.0, 7.509348], [10.160628, -0.0, 12.197686], [10.669096, 1.4955, 2.882547], [14.061942, 1.4955, 7.53971], [2.937819, 1.4955, 12.207377], [13.49295, 0.0, 14.987991], [16.89622, 0.0, 19.623807], [5.772017, 0.0, 24.239438], [6.187328, 1.4955, 14.971032], [9.582513, 1.4955, 19.611657], [12.980437, 1.4955, 24.239311], [8.500461, 0.0, 14.966016], [11.890592, 0.0, 19.607972], [15.287638, -0.0, 24.23309], [15.818701, 1.4955, 14.954867], [4.691028, 1.4955, 19.589173], [8.088913, 1.4955, 24.219501], [3.826881, 0.0, 15.180107], [7.22524, 0.0, 19.811812], [10.623077, -0.0, 24.437458], [11.019602, 1.4955, 15.220263], [14.417181, 1.4955, 19.85656], [17.821365, 1.4955, 24.490084], [5.461329, 0.0, 17.431179], [8.861495, 0.0, 22.063083], [12.253585, -0.0, 26.689943], [12.670038, 1.4955, 17.44583], [16.071506, 1.4955, 22.077256], [19.529978, 1.4955, 26.681814], [15.228819, -0.0, 17.589392], [18.632104, 0.0, 22.219223], [7.534809, 0.0, 26.847509], [7.997951, 1.4955, 17.647391], [11.401125, 1.4955, 22.279368], [14.773829, 1.4955, 26.925897], [10.306876, 0.0, 17.661534], [13.708008, 0.0, 22.29282], [17.058832, -0.0, 26.912728], [17.64828, 1.4955, 17.62828], [6.519429, 1.4955, 22.259377], [9.930452, 1.4955, 26.88702], [15.167317, 0.0, 13.998103], [4.039428, 0.0, 18.635633], [7.44073, 0.0, 23.257234], [7.852272, 1.4955, 14.008632], [11.243267, 1.4955, 18.64634], [14.64113, 1.4955, 23.272188], [8.639785, 0.0, 18.621331], [12.042579, 0.0, 23.253708], [15.404518, -0.0, 27.903821], [15.898438, 1.4955, 18.610591], [19.299738, 1.4955, 23.242642], [8.189087, 1.4955, 27.875443], [10.130271, 0.0, 15.799528], [13.524633, 0.0, 20.432453], [16.920744, 0.0, 25.053658], [17.464188, 1.4955, 15.762881], [6.335052, 1.4955, 20.397566], [9.735058, 1.4955, 25.027053], [13.553264, 0.0, 16.850463], [16.955203, 0.0, 21.485967], [5.872571, 0.0, 26.093225], [6.344997, 1.4955, 16.840797], [9.748093, 1.4955, 21.478978], [13.137504, 1.4955, 26.10663]]}}, "run_times": ["r²SCAN relaxation of a strained layer in the DFT code, 2 runs (20 atoms): 33 to 56 s each on 16 vCPUs (Intel Xeon).", "r²SCAN bands and permittivity of a strained layer in the DFT code, 2 runs (20 atoms): 48 to 56 s each on 16 vCPUs (AMD EPYC, Intel Xeon).", "r²SCAN, HSE06, dielectric-dependent hybrid and spin–orbit levels of a strained layer in the DFT code, 2 runs (20 atoms): 32 to 89 s each on 16 vCPUs (AMD EPYC).", "r²SCAN relaxation of the superlattice (120 atoms): 77 s on 16 vCPUs (Intel Xeon)."]}